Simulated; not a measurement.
{"material": "amorphous Sb₂₁Te₇₉", "family": "chalcogenide glasses", "design": {"Ge": 0, "As": 0, "Sb": 21, "Si": 0, "Ga": 0, "chalcogens": {"Te": 100}}, "nominal_atomic_percent": {"Sb": 21, "Te": 79.0}, "method": "One small cell of this glass, which a learned potential quenched from the melt. r²SCAN-D3 in the DFT code relaxed the atoms without spin, in a cell whose volume the potential had set, and HSE06 was run on the result. A gap lies between a cell's highest filled and lowest empty levels at Γ. The gap without tail states leaves about four orbitals per hundred atoms out of each band. The formation energy is from the elements' crystals, with no correction. The quench is many orders of magnitude faster than any real melt's, and the glass has no hydrogen or pores, so a deposited film may be denser or lighter. This composition may crystallise or unmix when it is really melted. In tests r²SCAN-D3 lowered the potential's resting cells by 20 to 75 meV/atom, so the potential's structures are approximate. No glass with Sb and without Ge was compared with measurements. In such selenides this potential has given Sb four Se at 2.72 Å, where measured Ge–Ga–Sb–Se glasses have three at 2.58 Å, so this network may be its artefact.", "check_against_measurements": "None of these values has been checked against measurements.", "atoms_in_the_cell": {"Sb": 18, "Te": 65}, "shows_crystalline_order": false, "formation_energy_ev_per_atom": 0.054, "r2scan_gap_ev": 0.301, "r2scan_gap_without_tail_states_ev": 0.761, "hse06_gap_ev": 0.431, "hse06_gap_without_tail_states_ev": 1.002, "relaxation": {"converged": true, "steps": 28, "energy_change_ev": -3.849, "largest_force_left_ev_per_angstrom": 0.052}, "structure_from_the_learned_potential": {"cubic_cell_side_angstrom": 14.208, "positions_angstrom": {"Sb": [[3.343, 10.048, 8.482], [0.164, 11.552, 12.544], [6.422, 12.781, 8.332], [9.267, 6.671, 4.346], [3.378, 1.617, 7.604], [13.534, 5.15, 13.71], [1.267, 3.768, 4.885], [7.406, 3.005, 8.944], [11.412, 9.087, 0.035], [2.313, 8.809, 1.084], [10.416, 3.401, 1.439], [5.19, 7.704, 4.926], [11.763, 1.4, 12.487], [10.231, 10.62, 4.001], [4.186, 13.5, 1.235], [13.784, 10.593, 6.89], [11.459, 13.812, 6.412], [7.256, 0.139, 4.065]], "Te": [[10.267, 0.862, 3.224], [1.769, 1.241, 13.269], [4.944, 13.611, 5.929], [7.024, 12.563, 13.137], [2.93, 10.986, 13.259], [4.898, 7.675, 10.639], [2.459, 7.272, 12.123], [3.014, 10.093, 3.592], [9.925, 13.939, 10.041], [13.56, 10.11, 1.8], [12.277, 4.611, 3.812], [12.685, 3.852, 11.291], [12.489, 12.572, 8.762], [13.116, 2.253, 0.677], [10.582, 5.711, 13.864], [10.789, 5.286, 7.815], [4.372, 1.336, 11.751], [12.972, 7.027, 2.51], [4.627, 5.55, 8.849], [1.886, 3.702, 9.11], [5.925, 1.42, 1.895], [2.275, 4.663, 13.053], [4.946, 7.526, 0.838], [1.869, 2.454, 2.445], [8.283, 12.147, 1.39], [0.491, 14.055, 11.205], [11.121, 11.462, 12.549], [0.607, 9.557, 9.661], [7.561, 8.561, 8.272], [10.92, 8.647, 5.874], [10.951, 13.069, 0.687], [7.209, 6.1, 6.309], [5.29, 3.832, 12.555], [9.168, 2.076, 13.42], [3.051, 7.045, 6.801], [13.395, 6.458, 6.917], [5.501, 11.413, 2.635], [14.182, 12.801, 0.915], [10.174, 2.37, 8.914], [12.952, 12.264, 4.583], [9.101, 12.25, 6.069], [7.878, 8.876, 3.291], [8.435, 8.543, 12.503], [10.066, 6.804, 10.066], [13.668, 2.446, 8.476], [4.064, 3.4, 5.551], [7.144, 0.706, 10.638], [7.695, 4.519, 2.493], [4.257, 12.237, 10.074], [7.717, 4.745, 11.135], [0.931, 8.438, 5.159], [7.313, 2.666, 5.486], [13.385, 7.936, 12.611], [10.187, 2.798, 5.33], [2.066, 11.946, 6.785], [1.582, 6.18, 2.588], [8.62, 10.722, 9.859], [6.031, 9.922, 13.071], [0.454, 6.659, 9.402], [0.81, 1.138, 6.265], [7.776, 6.383, 0.233], [11.208, 9.417, 9.768], [2.399, 14.134, 3.43], [5.975, 10.198, 6.667], [4.548, 5.488, 2.789]]}}, "structure_relaxed_by_dft": {"cubic_cell_side_angstrom": 14.208, "positions_angstrom": {"Sb": [[3.583, 10.106, 8.26], [0.019, 11.979, 12.601], [6.653, 12.833, 8.358], [9.619, 6.642, 4.556], [2.82, 1.332, 7.459], [13.339, 5.331, 13.802], [1.181, 4.129, 4.754], [6.743, 2.882, 9.106], [11.24, 8.947, 14.186], [2.104, 9.057, 0.423], [10.421, 2.995, 1.502], [5.383, 7.696, 4.611], [11.85, 1.317, 12.486], [10.56, 10.845, 4.222], [4.291, 13.385, 1.035], [13.88, 10.163, 6.968], [11.706, 13.779, 6.992], [7.225, 0.094, 3.914]], "Te": [[10.174, 0.808, 3.423], [2.086, 1.418, 13.313], [4.313, 13.927, 5.247], [6.73, 12.574, 13.436], [2.728, 11.233, 12.916], [5.298, 7.763, 10.059], [2.815, 7.191, 11.823], [2.398, 10.325, 2.966], [10.415, 13.955, 9.796], [13.532, 10.147, 1.56], [12.668, 4.466, 3.874], [12.304, 3.861, 11.276], [12.833, 12.209, 9.257], [13.351, 1.97, 0.661], [9.993, 5.681, 13.741], [10.571, 5.672, 7.856], [4.752, 1.49, 12.324], [13.26, 6.682, 2.281], [4.746, 5.191, 8.275], [1.845, 3.478, 9.431], [6.008, 1.371, 1.757], [1.957, 4.864, 13.037], [4.988, 8.359, 0.182], [2.297, 2.712, 2.551], [8.042, 11.9, 1.531], [0.668, 0.181, 11.216], [10.832, 11.397, 12.775], [0.891, 9.402, 9.57], [7.486, 8.811, 8.308], [10.738, 8.762, 6.108], [10.665, 12.806, 1.016], [7.297, 6.274, 6.167], [5.245, 4.179, 12.986], [9.19, 1.775, 13.502], [3.309, 7.088, 6.548], [13.7, 6.145, 6.956], [5.041, 11.173, 2.729], [13.811, 13.058, 1.031], [9.658, 3.279, 8.912], [12.987, 12.191, 4.734], [9.347, 12.464, 6.225], [8.427, 8.406, 2.736], [8.468, 8.159, 12.852], [9.587, 7.24, 10.203], [13.431, 2.894, 8.757], [4.279, 3.289, 6.106], [7.67, 0.507, 10.502], [8.128, 4.038, 2.93], [4.357, 12.435, 9.906], [7.399, 4.588, 11.292], [0.63, 8.036, 5.222], [7.214, 2.21, 5.975], [13.085, 7.804, 12.328], [10.121, 2.294, 6.001], [1.987, 11.697, 6.47], [2.231, 6.027, 2.409], [8.338, 11.028, 9.892], [5.942, 9.928, 12.281], [1.099, 6.555, 9.428], [0.32, 1.619, 6.061], [7.646, 6.064, 1.096], [11.341, 9.505, 9.979], [2.323, 14.158, 3.288], [6.009, 10.535, 6.461], [4.94, 5.413, 2.98]]}}, "run_times": ["a learned potential's quench at 0.5 K/ps in LAMMPS, 4 melts to a run, 4 runs (400 atoms): 5,359 to 6,259 s each on 4 vCPUs (AMD EPYC).", "a learned potential's quench of 6 small cells in LAMMPS (78 atoms): 231 s on 4 vCPUs (AMD EPYC).", "r²SCAN-D3 relaxation, 6 runs (77 to 83 atoms): 298 to 562 s each on 16 vCPUs (AMD EPYC, Intel Xeon).", "r²SCAN-D3 single point, 6 runs (77 to 83 atoms): 10 to 43 s each on 16 vCPUs (AMD EPYC, Intel Xeon).", "HSE06 single point, 6 runs (77 to 83 atoms): 60 to 78 s each on 16 vCPUs (Intel Xeon)."]}